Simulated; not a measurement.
{"formula": "Ag2Zn3Ga8", "space_group": "Cmmm", "property": "orbital make-up of the electronic states", "method": {"name": "r²SCAN, with Löwdin's projections of the states", "program": "our DFT code", "known_error": "In our tests on 61 crystals, our DFT code and VASP agreed within 0.05 eV on a centre and 1 point on a share nine times in ten, but another choice of orbitals often changes a share by 10 to 60% of itself, and typically moves a centre by 0.1 eV, or by 0.3 for an early metal's d and 0.7 for a metal's p."}, "notes": ["Our DFT code projects the states on free atoms' orbitals, made orthogonal by Löwdin's method, and our own script averages over energy, so counts and shares are approximate.", "A shell's centre is the mean energy of the middle 80% of its filled states, over all its element's atoms, and its marks are the means around their 10% and 90% points. Its count includes its share of the bonds, so a formally empty shell has one too.", "In our tests against measurement (in arXiv:1505.05245 and arXiv:2007.11150), r²SCAN put the d states of Zn and Cd 1.6 to 3.2 eV too high.", "Energies are from the Fermi level, and states are counted down to −12 eV, or −17 for Zn 3d, Ga 4s and Ga 4p. A shell may have gaps between its marks, so its centre is a mean and needn't be a level. Weight in a distant band can pull a mark far out, and the centre too.", "Densities of states are of both spins, and are converged to about 5%, except beside narrow peaks and in dips. Those at the Fermi level are averaged over about 0.1 eV, so beside a steep edge they take in its tail.", "The rest of the states lies in shells that aren't named, such as most elements' outer s, or in no orbital, as between the atoms. Most metals' empty p shells aren't projected on, so their neighbours' counts and shares take in part of that weight."], "values": {"filled_shells": {"Ag 4d": {"electrons_per_atom": 9.7, "centre_eV": -5.73, "lower_mark_eV": -6.6, "upper_mark_eV": -4.5}, "Zn 3d": {"electrons_per_atom": 9.9, "centre_eV": -7.97, "lower_mark_eV": -8.4, "upper_mark_eV": -7.5}, "Ga 4s": {"electrons_per_atom": 1.3, "centre_eV": -6.1, "lower_mark_eV": -9.8, "upper_mark_eV": -1.4}, "Ga 4p": {"electrons_per_atom": 2.2, "centre_eV": -3.86, "lower_mark_eV": -8.6, "upper_mark_eV": -0.7}}, "states_at_the_fermi_level_per_eV_per_atom": 0.34, "mean_states_per_eV_per_atom_in_ranges_from_the_fermi_level": {"−1.5 to 0 eV": 0.32, "−0.3 to 0 eV": 0.33, "0 to 0.3 eV": 0.32, "0 to 1.5 eV": 0.33}, "shares_at_the_fermi_level_percent": {"Ga 4p": 61, "Ga 4s": 20, "Ag 4d": 4, "Zn 3d": 1, "the rest": 14}, "states_at_the_fermi_level_per_eV_per_atom_of_its_element": {"Ag 4d": 0.092, "Zn 3d": 0.014, "Ga 4s": 0.11, "Ga 4p": 0.34}}, "structure": {"cell": {"a": 8.195, "b": 14.464, "c": 3.959}, "sites": [["Ag", "4i", 0, 0.2737, 0], ["Zn", "2a", 0, 0, 0], ["Zn", "4h", 0.2222, 0, 0.5], ["Ga", "4j", 0, 0.1455, 0.5], ["Ga", "4j", 0, 0.4037, 0.5], ["Ga", "8p", 0.2319, 0.1323, 0]], "relaxed_in": "r²SCAN", "starting_structure": "a calculated one from the Alexandria database"}, "ground_state": {"method": "r²SCAN", "program": "our DFT code", "energy_above_hull_meV_per_atom": 108, "magnetic_order": "none"}, "notes_on_the_results": {"notes": ["Within 1.5 eV of the Fermi level the density of states, per eV and atom and averaged over about 0.1 eV, is highest (0.35) at +1.30 eV. Within 1.5 eV of the Fermi level it is lowest (0.29) at −0.65 eV.", "The remaining notes are on the crystal's structure and ground state.", "The crystal's relaxation began in space group C2/m with 13 atoms in the primitive cell, and ended within 0.03 Å of the higher symmetry of space group Cmmm."]}, "run_times": {"this_property": ["Our DFT code, r²SCAN single point with density of states (13 atoms, 225 k-points, 1,377-point k-mesh for the density of states): 49 s on 16 vCPUs (AMD EPYC)."]}}